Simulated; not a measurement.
{"reaction": "Sb(OEt)3 → SbH(OEt)2 + MeCHO", "what": "β-Hydride elimination from OEt in triethoxoantimony, in the gas", "ligands": {"OEt": "ethoxo"}, "about": "Each species is calculated as one uncharged molecule in vacuum, in its lowest form found, whatever its form in a real solid, liquid or vapour. Molecules are chosen to fill series, and some have never been made.", "series": ["β-Hydride elimination from OEt in M(OEt)3, in the gas", "β-Hydride elimination from X in SbX3, in the gas"], "method": {"program": "The DFT code, in Gaussian basis sets, with all electrons and scalar relativity (X2C).", "structures": "Shapes, conformers and spins were searched with the learned potential OrbMol-v2. The lowest few of each spin were then relaxed in PBE0-D3(BJ), which also gave the harmonic vibrations. That used x2c-TZVPPall on C and H, and the energies' basis on other atoms.", "energies": "Single points on those structures, each with a search for lower electronic states, in x2c-TZVPPall (quadruple zeta from K on) with added diffuse functions, and with no counterpoise correction. Open shells are unrestricted, and so is a singlet where that lowers it. Each species has the spin that is lowest in ωB97M-V, which is the main method. ωB97M(2) is a double hybrid.", "CCSD(T)": "On restricted Hartree–Fock orbitals, in x2c-TZVPPall, plus MP2's change on going to x2c-QZVPPall with added diffuse functions. Hf to Hg instead have cc-pwCVTZ-PP and cc-pwCVQZ-PP, with core potentials. The valence is correlated, with any shells just under it, and the rest is frozen. It isn't extrapolated to a complete basis.", "thermal_terms": "An ideal gas at 1 bar, of rigid rotors with PBE0-D3(BJ)'s unscaled harmonic vibrations. The entropy of modes under about 100 cm⁻¹ is damped by Grimme's formula. Only one conformer counts, so entropies and free energies of floppy molecules are rough. All the methods share these terms, and the spin–orbit shift.", "charges_and_bond_orders": "Intrinsic charges and spin populations come from the DFT code's own form of intrinsic atomic orbitals, and bond orders are Wiberg–Mayer indices in similar orbitals.", "spin_orbit_coupling": "Its shift is that of self-consistent two-component PBE0, in a triple-zeta basis with spin–orbit core potentials on heavy atoms. A light degenerate radical has its first-order lowering instead, and a free F, Cl or Br atom has its hydride's shift plus that lowering (an atom's from the DFT code's built-in PBE atom)."}, "check_against_measurements": "This kind of step is unchecked, as the check had no such case. On 16 measured enthalpies of reductive elimination (of H2, CH4, SiH4 or a halogen, mostly from groups 13 and 14), ωB97M-V is off by a mean of 11 kJ/mol (3.7%), and passes the marks that were set beforehand.", "check_of_the_search": "Of 139 random reactions that were searched again, with 2.5 times the effort and other random starts, 0 of 263 species and 2 of 32 saddles came out over 4 kJ/mol lower. The largest fall in a barrier was 41 kJ/mol (13%). The reaction enthalpies moved by a mean of 0.1 kJ/mol (0.04%). That leaves out 1 whose repeat hadn't ended.", "products_less_reactants": {"enthalpy_at_298_K_kJ_per_mol": {"ωB97M-V": 118.7, "PBE0-D3(BJ)": 119.5, "r²SCAN-D4": 122.4, "ωB97M(2)": 121.0, "CCSD(T)": 120.1}, "agreement": "The 5 values agree on its sign. They span 4 kJ/mol, or 3% of ωB97M-V's.", "its_parts_kJ_per_mol": {"ωB97M-V electronic energy": 138.6, "spin–orbit shift": -0.5, "PBE0-D3(BJ) zero-point energy": -20.5, "heating to 298 K": 0.9}, "PBE0-D3(BJ)_entropy_at_298_K_J_per_mol_K": 171, "ωB97M-V_Gibbs_energy_at_1_bar_kJ_per_mol": {"298 K": 68, "500 K": 31, "700 K": -6}, "D3(BJ)_dispersion's_part_of_PBE0's_value_kJ_per_mol": 13.9}, "barrier": {"path": "One step, in the reactant's spin, in which a hydrogen moves from the ligand's β carbon to the centre, through a four-membered ring. No other mechanism was searched, and one may be faster.", "search": "It's the lowest found in 48 tries with the learned potential OrbMol-v2, refined in PBE0-D3(BJ). Only the potential's own saddle, which lies close by, was followed downhill to both sides.", "check_against_measurements": "This reaction counts as unchecked, as the check had too few cases like it. A check on 9 measured activation energies (of β-hydride elimination from alkyls of B, Al and Ga, and of the decay of SiH4, Si2H6 and GeH4) missed its marks, as only 5 gave a saddle in PBE0. With ωB97M-V added for such saddles, 9 of the same cases give one, and ωB97M-V is off by a mean of 10 kJ/mol (6.3%), and most on Si2H6, whose saddle lies under its products. Its changes between like molecules are 83% off, and too few are clear for a verdict.", "from_the_separate_reactants_to_the_saddle_without_tunnelling": {"enthalpy_at_298_K_kJ_per_mol": {"ωB97M-V": 182.1, "PBE0-D3(BJ)": 166.7, "r²SCAN-D4": 157.8, "ωB97M(2)": 184.2, "CCSD(T)": 182.7}, "agreement": "The 5 values agree on its sign. They span 26 kJ/mol, or 15% of ωB97M-V's.", "its_parts_kJ_per_mol": {"ωB97M-V electronic energy": 199.1, "spin–orbit shift": 0.0, "PBE0-D3(BJ) zero-point energy": -15.1, "heating to 298 K": -2.0}, "PBE0-D3(BJ)_entropy_at_298_K_J_per_mol_K": -19, "ωB97M-V_Gibbs_energy_at_1_bar_kJ_per_mol": {"298 K": 188, "500 K": 190, "700 K": 192}, "D3(BJ)_dispersion's_part_of_PBE0's_value_kJ_per_mol": -3.8}, "saddle_in_PBE0-D3(BJ)": {"imaginary_wavenumber_cm⁻¹": 502, "breaking": [{"bond": "C–H", "length_Å": 1.453, "order": 0.39}, {"bond": "Sb–O", "length_Å": 2.388, "order": 0.24}], "forming": [{"bond": "Sb–H", "length_Å": 1.881, "order": 0.43}], "moving_hydrogen's_intrinsic_charge_e": -0.08, "centre's_intrinsic_charge_e": 1.36, "atoms_Å": "Sb 0.000 0.000 0.000; C -0.347 -3.512 -0.896; C -1.333 -2.741 -0.046; O -0.715 -1.697 0.675; H 0.070 -2.871 -1.676; H 0.471 -3.897 -0.285; H -0.840 -4.356 -1.384; H -2.136 -2.345 -0.676; H -1.789 -3.406 0.695; C -2.014 1.940 -1.943; C -1.290 0.771 -2.572; O -1.005 -0.263 -1.645; H -2.298 2.667 -2.707; H -1.369 2.457 -1.228; H -2.919 1.608 -1.431; H -1.913 0.309 -3.342; H -0.367 1.122 -3.040; C 2.139 -0.513 -2.774; C 2.156 0.289 -1.499; O 1.423 1.333 -1.379; H 2.597 0.101 -3.555; H 1.118 -0.743 -3.077; H 2.712 -1.436 -2.675; H 1.631 -0.723 -0.597; H 3.133 0.284 -0.983"}}, "rates": {"method": "Transition-state theory for this one path, with no tunnelling or recrossing. It's capped where the step or its reverse would outrun the collisions of hard spheres 5 Å across. It's the forward rate alone, in the high-pressure limit, so a small molecule at a reactor's pressure can be far slower, and a surface far faster. The rates aren't checked against measurements, and an error of 10 kJ/mol changes one 8-fold at 300 °C. The methods share their entropies, whose error can be tenfold too, and isn't in the spread.", "200 °C": {"log10_of_the_rate_per_s": {"ωB97M-V": -7.9, "PBE0-D3(BJ)": -6.2, "r²SCAN-D4": -5.3, "ωB97M(2)": -8.2, "CCSD(T)": -8.0}, "spread_across_methods_in_powers_of_ten": 2.9, "in_ωB97M-V": {"set_by": "the saddle", "ΔH_kJ_per_mol": 182, "log10_of_the_prefactor_of_exp(−ΔH/RT)_per_s": 12.1}}, "300 °C": {"log10_of_the_rate_per_s": {"ωB97M-V": -4.3, "PBE0-D3(BJ)": -2.9, "r²SCAN-D4": -2.1, "ωB97M(2)": -4.5, "CCSD(T)": -4.4}, "spread_across_methods_in_powers_of_ten": 2.4, "in_ωB97M-V": {"set_by": "the saddle", "ΔH_kJ_per_mol": 182, "log10_of_the_prefactor_of_exp(−ΔH/RT)_per_s": 12.3}}, "400 °C": {"log10_of_the_rate_per_s": {"ωB97M-V": -1.7, "PBE0-D3(BJ)": -0.5, "r²SCAN-D4": 0.2, "ωB97M(2)": -1.9, "CCSD(T)": -1.8}, "spread_across_methods_in_powers_of_ten": 2.0, "in_ωB97M-V": {"set_by": "the saddle", "ΔH_kJ_per_mol": 182, "log10_of_the_prefactor_of_exp(−ΔH/RT)_per_s": 12.4}}}, "species": [{"species": "Sb(OEt)3", "name": "triethoxoantimony", "formula": "C6H15O3Sb", "spin": "singlet", "starts_relaxed": {"by the learned potential": 48, "by DFT, until clearly higher": 3}, "in_PBE0-D3(BJ)": {"bonds_to_the_centre": [{"ligand": "OEt", "count": 1, "distances_Å": {"Sb–O": 1.95}, "bond_order": 0.75, "relaxed_force_constant_N_per_m": 307, "ligand's_intrinsic_charge_e": -0.49}, {"ligand": "OEt", "count": 1, "distances_Å": {"Sb–O": 1.936}, "bond_order": 0.78, "relaxed_force_constant_N_per_m": 326, "ligand's_intrinsic_charge_e": -0.47}, {"ligand": "OEt", "count": 1, "distances_Å": {"Sb–O": 1.96}, "bond_order": 0.72, "relaxed_force_constant_N_per_m": 300, "ligand's_intrinsic_charge_e": -0.49}], "angles_degrees": {"O–Sb–O": [93, 96, 101]}, "centre's_charge_e": {"intrinsic": 1.45, "Bader": 1.91}, "dipole_moment_D": 1.33, "highest_filled_level_eV": -7.47, "orbital_gap_eV": 6.8, "zero_point_energy_kJ_per_mol": 552.6, "entropy_at_298_K_J_per_mol_K": 515, "strongest_harmonic_infrared_bands_[cm⁻¹,km/mol]": [[613, 88], [932, 81], [1091, 306], [1127, 78], [1136, 145]], "atoms_Å": "Sb 0.000 0.000 0.000; C -0.386 -4.102 -1.075; C -0.678 -2.628 -1.218; O -0.157 -1.942 -0.096; H 0.690 -4.277 -1.029; H -0.835 -4.493 -0.160; H -0.792 -4.656 -1.924; H -0.234 -2.245 -2.145; H -1.760 -2.461 -1.285; C -1.967 1.891 -2.707; C -2.095 0.525 -2.075; O -1.714 0.558 -0.707; H -2.329 1.869 -3.737; H -0.922 2.206 -2.717; H -2.550 2.627 -2.151; H -3.135 0.184 -2.102; H -1.493 -0.196 -2.635; C 2.375 -0.399 -3.487; C 2.122 -0.428 -1.999; O 0.892 0.218 -1.732; H 2.407 0.630 -3.849; H 1.580 -0.924 -4.020; H 3.327 -0.880 -3.724; H 2.102 -1.466 -1.643; H 2.940 0.080 -1.471"}}, {"species": "SbH(OEt)2", "name": "diethoxohydridoantimony", "formula": "C4H11O2Sb", "spin": "singlet", "starts_relaxed": {"by the learned potential": 32, "by DFT, until clearly higher": 3}, "in_PBE0-D3(BJ)": {"bonds_to_the_centre": [{"ligand": "H", "count": 1, "distances_Å": {"Sb–H": 1.739}, "bond_order": 0.9, "relaxed_force_constant_N_per_m": 200, "ligand's_intrinsic_charge_e": -0.17}, {"ligand": "OEt", "count": 2, "distances_Å": {"Sb–O": 1.951}, "bond_order": 0.77, "relaxed_force_constant_N_per_m": 317, "ligand's_intrinsic_charge_e": -0.47}], "angles_degrees": {"H–Sb–O": [93], "O–Sb–O": [102]}, "centre's_charge_e": {"intrinsic": 1.11, "Bader": 1.64}, "dipole_moment_D": 1.52, "highest_filled_level_eV": -7.69, "orbital_gap_eV": 6.98, "zero_point_energy_kJ_per_mol": 386.4, "entropy_at_298_K_J_per_mol_K": 424, "strongest_harmonic_infrared_bands_[cm⁻¹,km/mol]": [[609, 159], [929, 76], [1094, 132], [1138, 178], [1850, 207]], "atoms_Å": "Sb 0.000 0.000 0.000; H 0.541 1.033 -1.290; C -2.362 -1.331 -3.233; C -1.956 -0.284 -2.224; O -1.298 -0.907 -1.140; H -3.014 -2.074 -2.770; H -1.484 -1.845 -3.627; H -2.898 -0.871 -4.066; H -2.843 0.248 -1.859; H -1.302 0.463 -2.695; C -1.891 3.650 0.943; C -1.705 2.439 0.061; O -1.085 1.408 0.804; H -2.496 3.397 1.815; H -0.927 4.023 1.292; H -2.394 4.449 0.393; H -1.099 2.698 -0.818; H -2.677 2.091 -0.308"}}, {"species": "MeCHO", "name": "acetaldehyde", "formula": "C2H4O", "smiles": "CC=O", "spin": "singlet"}], "run_times": ["search over shapes, conformers and spins, with the learned potential OrbMol-v2, 3 runs (7 to 25 atoms): 18 to 200 s each on 4 vCPUs (AMD EPYC).", "PBE0-D3(BJ) relaxations and vibrations, in the DFT code (25 atoms): 173 s on 16 vCPUs (AMD EPYC).", "single points in four functionals, with PBE0's charges and bond orders, in the DFT code, 2 runs (25 atoms): 68 to 76 s each on 16 vCPUs (AMD EPYC).", "PBE0-D3(BJ) relaxations and vibrations, in the DFT code (18 atoms): 169 s on 8 vCPUs (AMD EPYC).", "single points in four functionals, with PBE0's charges and bond orders, in the DFT code (18 atoms): 74 s on 8 vCPUs (AMD EPYC).", "PBE0-D3(BJ) relaxations and vibrations, in the DFT code (7 atoms): 23 s on 4 vCPUs (AMD EPYC).", "single points in four functionals, with PBE0's charges and bond orders, in the DFT code (7 atoms): 18 s on 4 vCPUs (AMD EPYC).", "PBE0 single points without and with spin–orbit coupling, in the DFT code, 3 runs (18 to 25 atoms): 8 to 17 s each on 8 vCPUs (AMD EPYC).", "CCSD(T) in a triple-zeta basis, and MP2 in a quadruple-zeta one, in the DFT code, 2 runs (25 atoms): 29 s each on one H200.", "CCSD(T) in a triple-zeta basis, and MP2 in a quadruple-zeta one, in the DFT code (18 atoms): 194 s on 16 vCPUs (AMD EPYC).", "PBE0 single points without and with spin–orbit coupling, in the DFT code (7 atoms): 4 s on 4 vCPUs (AMD EPYC).", "CCSD(T) in a triple-zeta basis, and MP2 in a quadruple-zeta one, in the DFT code (7 atoms): 10 s on 4 vCPUs (AMD EPYC).", "search for the saddle point, with the learned potential OrbMol-v2 (25 atoms): 621 s on 4 vCPUs (AMD EPYC).", "PBE0-D3(BJ) saddle search and vibrations, in the DFT code (25 atoms): 100 s on 16 vCPUs (AMD EPYC)."]}